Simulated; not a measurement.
{"formula": "CrV3O10", "space_group": "P-4m2", "property": "one free layer's structure and bands, and the energy to peel it off the crystal", "method": {"name": "r²SCAN+U+rVV10 (U = 1 eV on Cr and 1 eV on V)", "program": "dft", "known_error": "Layers with moments or a Hubbard U are all but untested against measurement, and in our tests of r²SCAN+rVV10 on others its exfoliation energies lay within the wide scatter of measurements for three crystals and 35% under the one measurement for a fourth, and of gapless layers only graphene has been compared, whose work function it put 0.3 eV too low."}, "notes": ["The layer's gap and levels depend on the Hubbard U, and on the program: in our tests on three such layers, two programs' gaps differed by 0.03 to 0.5 eV.", "The layer's values leave out spin–orbit coupling.", "The free layer keeps the order of spins that it has within the crystal, and no other was tried.", "The layer was relaxed with about 14 Å of vacuum between its images, keeping its symmetry, and wasn't tested for distortions or unstable vibrations. Its cell is converged to about 0.3% by its stress, with any steps made between relaxations in fixed cells.", "The space group and the ground state are the bulk crystal's, as are the sizes of the errors in the later notes, though their warnings about the method hold for the layer too.", "The remaining notes are on the crystal's structure and ground state.", "r²SCAN+U+rVV10 can choose the wrong magnetic order, or give one to a crystal that really has none."], "caution": "Some of these results are doubtful; see the notes after them.", "structure": {"free_layer": {"layer_group_in_its_standard_setting": "p-4m2", "cell": {"a": 6.424, "b": 6.424, "gamma": 90.0}, "columns": ["element", "x", "y", "height_Å", "moment_within_its_sphere_μB"], "atoms": [["Cr", 0.0, 0.0, 0.0, 0.72], ["V", 0.5, 0.0, -0.503, 0.09], ["V", 0.5, 0.5, 0.0, 0.05], ["V", 0.0, 0.5, 0.503, 0.09], ["O", 0.0, 0.5, -1.062, -0.02], ["O", 0.5, 0.2818, -0.982, -0.01], ["O", 0.5, 0.7182, -0.982, -0.01], ["O", 0.2139, 0.0, -0.971, -0.04], ["O", 0.7861, 0.0, -0.971, -0.04], ["O", 0.0, 0.2139, 0.971, -0.04], ["O", 0.0, 0.7861, 0.971, -0.04], ["O", 0.2818, 0.5, 0.982, -0.01], ["O", 0.7182, 0.5, 0.982, -0.01], ["O", 0.5, 0.0, 1.062, -0.02]], "relaxed_in": "r²SCAN+U+rVV10 (U = 1 eV on Cr and 1 eV on V)"}, "bulk_crystal": {"cell": {"a": 6.481, "c": 4.084}, "sites": [["Cr", "1a", 0, 0, 0], ["V", "1b", 0.5, 0.5, 0], ["V", "2g", 0, 0.5, 0.1415], ["O", "2g", 0, 0.5, 0.7526], ["O", "4j", 0.2114, 0, 0.7663], ["O", "4k", 0.2821, 0.5, 0.2365]], "relaxed_in": "r²SCAN+U+rVV10 (U = 1 eV on Cr and 1 eV on V)", "starting_structure": "a calculated one from the Alexandria database"}}, "values": {"exfoliation_energy_meV_per_Å2": 24.2, "exfoliation_energy_meV_per_atom": 73, "layer_band_gap_eV": 0.0, "layer_states_at_fermi_level_per_eV_per_atom": 0.18, "layer_gap_of_one_spin_eV": 1.89, "layer_work_function_eV": 6.69, "layer_magnetic_order": "ferromagnetic", "layer_net_moment_μB_per_formula_unit": 1.0, "layer_thickness_between_outermost_nuclei_Å": 2.12, "layer_strain_when_freed_percent": -0.9, "layer_spacing_in_the_crystal_Å": 4.08, "shortest_contact_between_layers_Å": 2.5}, "ground_state": {"method": "r²SCAN+U+rVV10", "program": "dft", "energy_above_hull_meV_per_atom": 84, "magnetic_order": "ferromagnetic"}, "notes_on_the_results": {"notes": ["The layer is a half-metal, whose Fermi level lies in the gap of one spin.", "Its electrons with a Hubbard U keep the orbitals that they fill in the crystal.", "The shortest contact between the crystal's layers is V–O, which may be partly a chemical bond, unlike those in the van der Waals crystals of our tests.", "The longer bonds between the layers would make the crystal count as three-dimensional if all were about 0.1 Å shorter, so calling it layered says little about how firmly the layers hold.", "The remaining notes are on the crystal's structure and ground state.", "Another structure of this formula, one from the Materials Project in space group I-42m, lies 13 meV per atom below the crystal.", "The Cr ions lie on a symmetry axis and, by a rough count from the net moment, may have their d level partly filled. Uniform strains that split it led to no clearly lower state, but no run started from a Jahn–Teller distortion that alternates from ion to ion. So r²SCAN+U+rVV10 could have missed a gap that needs such a distortion, or an order of the orbitals or charges.", "The ground state's Fermi level lies about 0.6 eV above a gap of about 0.7 eV, with 1 electron between them for every 14 atoms.", "The crystal comes out as a metal with its U, which suits insulators: a U favours moments, and an order of charges or orbitals that would open a gap can be missed."]}, "run_times": {"this_property": ["r²SCAN+U+rVV10 single point, 11 runs (14 atoms, spin-polarised): from 28 s to 3.1 min (both of those: 1,296 k-points) on 16 vCPUs (AMD EPYC), summing to 17 min.", "r²SCAN+U+rVV10 relaxation in a fixed cell, 3 runs (14 atoms, 81 k-points, spin-polarised, cell with vacuum): from 71 s (5 steps) to 80 s (7 steps) on 16 vCPUs (AMD EPYC), summing to 3.8 min.", "r²SCAN+U+rVV10 single point with band energies, 2 runs (14 atoms, 81 k-points, spin-polarised, cell with vacuum): 65 s (bands at 16 k-points) and 70 s (bands at 55 k-points) on 16 vCPUs (AMD EPYC).", "Together these used 6.1 vCPU-hours."]}}